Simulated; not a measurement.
{"formula": "Ge2OF5", "space_group": "C2/m", "property": "refractive index and optical absorption", "method": {"name": "r²SCAN by independent particles, moved to HSE06's gap, without excitons, local fields, phonons or spin–orbit coupling", "program": "dft", "known_error": "In our tests on 54 crystals with direct gaps over 1.2 eV, it missed the refractive index measured below the gap by 3% on average, while Abbe numbers were about a quarter too high, and absorption near the edge was often only half the measured."}, "notes": ["Coordinates of k are in the reciprocal axes of the conventional cell.", "The remaining notes are on the crystal's structure and ground state.", "The gap of a halide in r²SCAN is typically 25 to 35% too narrow, by our tests."], "values": {"refractive_index_at_long_wavelengths": 1.65, "electronic_permittivity": 2.72, "refractive_index_at_589_nm": 1.67, "refractive_index_at_589_nm_by_polarisation": {"perpendicular to the bc plane": 1.65, "along b": 1.68, "along c": 1.68}, "birefringence_at_long_wavelengths": 0.036, "birefringence_at_589_nm": 0.038, "abbe_number": 47, "onset_of_direct_absorption_at_1_per_μm_eV": 5.77, "onset_above_band_gap_eV": 0.59, "onset_of_direct_absorption_at_10_per_μm_eV": 6.22, "direct_absorption_at_589_nm_per_μm": 0, "efficiency_of_an_ideal_solar_cell_0.5_μm_thick_by_direct_absorption_percent": 0.0}, "structure": {"cell": {"a": 8.509, "b": 6.208, "c": 7.698, "beta": 116.32}, "sites": [["Ge", "2a", 0, 0, 0], ["Ge", "2c", 0, 0, 0.5], ["Ge", "4i", 0.4726, 0, 0.1728], ["O", "4g", 0, 0.3064, 0], ["F", "4i", 0.1076, 0, 0.2548], ["F", "4i", 0.2173, 0, 0.9933], ["F", "4i", 0.3032, 0, 0.6531], ["F", "8j", 0.0838, 0.2977, 0.7024]], "relaxed_in": "r²SCAN", "starting_structure": "a guess, made by putting other elements into another crystal's structure, and relaxing or resizing it with learned potentials"}, "ground_state": {"method": "r²SCAN", "program": "dft", "energy_above_hull_meV_per_atom": 0, "magnetic_order": "none"}, "notes_on_the_results": {"notes": ["Every transition is moved up by 1.01 eV, which makes the least direct gap 5.76 eV, as in HSE06. The band gap in HSE06 is 5.18 eV, and without phonons nothing is absorbed between the two.", "The transition across r²SCAN's least direct gap, at the zone-boundary point k = (0, 0, 0.5), is allowed: its Kane energy 2|p|²/m is 2.39 eV, as a mean over polarisations. That is summed over the 2 transitions within about 0.03 eV of the lowest.", "Some polarisation reaches 1 per μm at 5.76 eV, and at 6.19 eV all of them do, a spread of 0.42 eV. The first polarisation lies nearly perpendicular to the ab plane and the last at 5° from a, 89° apart.", "Up to 13 eV, the mean ε₂, smoothed, has peaks of 2.2 at 6.5 eV, 2.8 at 8.4 eV and 1.9 at 11.1 eV.", "The onsets share the error of HSE06's gap. In our tests on crystals other than halides to which it gave 4 to 6 eV, HSE06 missed 14 measured band gaps by 0.4 eV on average, nearly always too narrow, and 28 edges of absorption by as much, either way."]}, "run_times": {"this_property": ["HSE06 single point with band energies (16 atoms, 45 k-points, bands at 6 k-points): 25 s on 16 vCPUs (AMD EPYC).", "r²SCAN single point with independent-particle optics, 2 runs (16 atoms, 98 k-points): 19 s (1 k-point for the optics, 29 empty bands) and 5.4 min (43 empty bands) on 4 vCPUs (AMD EPYC).", "Together these used 30 vCPU-minutes."]}}